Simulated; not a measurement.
{"series": "The resistance of grain boundaries in RhAl (CsCl type): symmetric tilt about [001]", "what_changes": "the tilt angle, which is 0° on (100). A member keeps its usual name, which may be another description of the same boundary.", "about": "These values are gathered from the members' own records, and the series may have further members that aren't given here. A pair of members is compared in the methods that have both. The methods disagree on it if two put it in opposite orders, each by more than any stated margin, and it's otherwise too close to tell if one is within that margin. Signs are counted likewise. A percentage is null where the mean size is within the margin. Agreement between methods doesn't show that they're right.", "quantities": [{"quantity": "the specific resistance at 300 K, in fΩ m²", "methods_and_checks": ["Landauer transmission from plane-wave DFT, in r²SCAN, PBEsol and LAK (the meta-GGA of Lebeda, Aschebrock and Kümmel), across one flat, ordered boundary that r²SCAN relaxed from potentials' proposals. The resistance leaves out the perfect crystals' ballistic one. We found no usable measurement of the resistance of a boundary or fault in such a compound. On elemental metals' clean boundaries this method missed its lab check, as in earlier studies, since real polycrystals resisted up to several times as much."], "members": [{"member": "Σ37 (610)[001] symmetric tilt boundary, at 18.9°", "r²SCAN": 2.01, "PBEsol": 1.94, "LAK": 2.13}, {"member": "Σ13 (510)[001] symmetric tilt boundary, at 22.6°", "r²SCAN": 2.93, "PBEsol": 2.79, "LAK": 3.19}, {"member": "Σ17 (410)[001] symmetric tilt boundary, at 28.1°", "r²SCAN": 1.85, "PBEsol": 1.74, "LAK": 2.14}, {"member": "Σ5 (310)[001] symmetric tilt boundary, at 36.9°", "r²SCAN": 2.05, "PBEsol": 1.97, "LAK": 2.26}, {"member": "Σ29 (520)[001] symmetric tilt boundary, at 43.6°", "note": "In the transmission's longer slab r²SCAN leaves a force of 0.14 eV/Å on a relaxed atom.", "r²SCAN": 4.21, "PBEsol": 3.92, "LAK": 4.76}, {"member": "Σ5 (210)[001] symmetric tilt boundary, at 53.1°", "r²SCAN": 3.44, "PBEsol": 3.24, "LAK": 3.84}, {"member": "Σ17 (530)[001] symmetric tilt boundary, at 61.9°", "r²SCAN": 3.41, "PBEsol": 3.21, "LAK": 3.81}, {"member": "Σ13 (320)[001] symmetric tilt boundary, at 67.4°", "r²SCAN": 3.98, "PBEsol": 3.82, "LAK": 4.31}, {"member": "Σ25 (430)[001] symmetric tilt boundary, at 73.7°", "r²SCAN": 2.01, "PBEsol": 1.96, "LAK": 2.11}, {"member": "Σ41 (540)[001] symmetric tilt boundary, at 77.3°", "note": "Few or none of the search's random starts led straight to this form, so a lower one may well exist.", "r²SCAN": 1.6, "PBEsol": 1.57, "LAK": 1.66}], "agreement": {"margin": 0.02, "all methods": {"on_each_member's_sign": {"agree": 10, "disagree": 0}, "on_each_pair's_order": {"agree": 41, "disagree": 1, "too_close_to_tell": 3}}, "PBEsol against r²SCAN": {"on_each_member's_sign": {"agree": 10, "disagree": 0}, "on_each_pair's_order": {"agree": 43, "disagree": 0, "too_close_to_tell": 2}, "mean_difference": -0.133, "mean_absolute_difference_as_percent_of_the_mean_size": 4.8, "mean_absolute_difference_in_changes_between_members_as_percent_of_their_mean_size": 8.5}, "LAK against r²SCAN": {"on_each_member's_sign": {"agree": 10, "disagree": 0}, "on_each_pair's_order": {"agree": 42, "disagree": 1, "too_close_to_tell": 2}, "mean_difference": 0.272, "mean_absolute_difference_as_percent_of_the_mean_size": 9.9, "mean_absolute_difference_in_changes_between_members_as_percent_of_their_mean_size": 16.4}}}]}